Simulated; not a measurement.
{"title": "the dangling bond of (*Si)(*SiH)₂Si• taking Cl from CCl₄, on Si(110), with one H on each top Si atom", "sort": "a dangling bond's halogenation", "process": "chemical etching, by neutral molecules or atoms in a vacuum, with no ions, light or solvent", "equation": "(*Si)(*SiH)₂Si• + CCl₄(g) → (*Si)(*SiH)₂SiCl + CCl₃(g)", "notation": "A star marks an atom that is bound to the rest of the solid, a dot a dangling bond, and (g) one molecule or atom in the gas.", "surface": "Si(110), with one H on each top Si atom. On the reacting Si atom, H was taken off, which leaves a dangling bond.", "molecules": ["CCl₄, carbon tetrachloride"], "series": [{"series": "A dangling bond takes a halogen from a molecule (the surface: Si(110), with one H on each top Si atom; the site: 1; the atom's end groups: none; the atom's bonds to the solid: 3)", "what_changes": "the etchant", "here": "CCl₄"}, {"series": "A dangling bond takes a halogen from a molecule (the etchant: CCl₄; the atom's end groups: none; the atom's bonds to the solid: 3)", "what_changes": "the surface and its site", "here": "Si(110), with one H on each top Si atom; site 1; (*Si)(*SiH)₂Si"}], "method": {"slab": "The slab was cut from the bulk crystal, with 5 atomic layers and an H-capped back. The lowest layer and its H are held. For this record DFT relaxed all but the 24 held atoms of the slab's 83 (Si₆₀H₂₃), in a periodic cell of 11.53 by 10.87 Å at 90° (1.25 nm²) that is 27.5 Å high. The cell's sides and the held atoms' places were set beforehand, with our DFT code, another plane-wave PAW code.", "dft": "Plane-wave PAW DFT in VASP 6.6.1, with a cutoff of 500 eV, a 2×2 mesh of k-points shifted from Γ by 0.5 and 0.5 of a step, Gaussian smearing of 0.01 eV and a dipole correction. Each gas is one molecule in a box, at the same cutoff. The PAW datasets are VASP's C_GW_new, Cl_h, H_GW and Si, whose projectors are applied in real space on slabs. Structures were converged on r²SCAN+rVV10's own forces, to 0.03 eV/Å unless a doubt says otherwise, by our optimiser, in which a learned potential only chooses the next point. Each energy is then a single point from a fresh start, with its total moment held at a whole number. Where a closed shell on a slab had orbitals that polarise easily, or a narrow gap, a start with opposed moments was tried too, and a triplet if that won, if the gap was narrow or, in r²SCAN+rVV10, if one atom had filled and empty levels close together. A molecule with a small gap was tried at other total moments. Other methods began from r²SCAN+rVV10's moments, and on a slab kept an open shell's total. The lowest state is given, and that search can miss a lower one. The values in HSE06-D3(BJ), rev-vdW-DF2 and RPBE are such single points on r²SCAN+rVV10's structures, and not those methods' own minima or saddles. RPBE has no dispersion term, so can put a state that dispersion binds, as it does a large adsorbed molecule, far too high. Short launches in RPBE start each run, seed its spins, and print the charges of r²SCAN+rVV10's orbitals, which they then hold still. Their energies and forces, of which VASP can warn, aren't used. HSE06's exact exchange is on VASP's coarser grid (PRECFOCK = Fast), which by an estimate puts about 1% of such cases off by 0.02 to 0.05 eV, or over 10% of a small value.", "search": "Paths were searched with the potential PET-MAD (PET-MAD-S 1.6, learned from r²SCAN without spin), with D3(BJ) added. From 1 choice of reacting atoms it relaxed 112 poses with the bonds half made, tried to climb from 20 of them to saddles, and drove the bonds from 10 other starts, and found 6 paths, repeats included. 2 of the lowest paths were then tried in DFT. The record gives one that runs downhill from the gas if there is one, and otherwise the lowest, preferring those without side reactions. A lower path, or another reaction altogether, may exist. Any barrier between the gas and the path's start wasn't searched for in DFT. Beside those counts, a second search from 40 new starts, with another learned potential, offered DFT one further path. The path that is given came from it. The lowest product was also sought by a second search, from new starts.", "clusters": "A value “on a cluster” is the slab's in HSE06-D3(BJ), plus the named method's less HSE06-D3(BJ)'s on CH9Cl4Si4, which is cut from each structure around the reacting atoms, with H on its 7 cut bonds. A gas is its own cluster. Those runs are PySCF's, all-electron and scalar-relativistic (X2C), with density fitting and no counterpoise correction. The functionals are in x2c-TZVPPall with added diffuse functions, and the VV10 and rVV10 terms are evaluated on densities that were converged without them. Whatever the cluster leaves out, such as most of a molecule's binding by dispersion, stays the hybrid's. As a test of the cut, the change from r²SCAN+rVV10 to HSE06-D3(BJ) in the reaction energy differs by 0.02 eV between cluster and slab, or 2% of that value. In six steps of deposition, ωB97M-V's values on a cluster lay a mean 0.07 eV (6%) from its values on the whole slab in our DFT code, mostly binding more, and 0.19 eV (25%) for one adsorption.", "zero_point_terms": "They are harmonic, from the vibrations of 11 atoms at and around the reacting bonds, with all the others held. DFT's are from central differences of 0.03 Å, which soften the turning of an X–H, so that a free H₂'s or HF's reads up to about 200i cm⁻¹. "}, "known_errors": ["For five abstractions of H from silanes and germane by H or Br atoms in the gas, whose measured activation energies are 0.03 to 0.22 eV, r²SCAN+rVV10 and HSE06-D3(BJ) gave no barrier, and CCSD(T) on r²SCAN+rVV10's paths was 67% too low, so all missed our mark. These checks, and any counts of repeated searches, are from calculations in our DFT code, another code. The quickest 26 of 28 steps that were searched afresh in both codes had the same sort of outcome, though in one a search found only a part of the path. Their r²SCAN+rVV10 barriers and other energies differed by a mean 0.018 eV (under 2%), and by at most 0.05 eV but for two reaction energies (0.13 and 0.28 eV), whose searches probably found different products. The other 2 weren't compared.", "In a random 44 steps with a whole barrier, a harder search from another seed moved that by a mean 0.04 eV (3%), and lowered no highest saddle by over 0.05 eV, but in two it found only a barrier 0.3 or 0.5 eV (5 or 48%) higher. Of eight with a partial or stray path, it lowered one by 1.05 eV (75% of those barriers' mean). Of 11 with no barrier, it gave a saddle in one. ", "Energies are electronic ones, extrapolated to no smearing, with no zero-point, thermal or entropy terms and no spin–orbit coupling. They hold for this slab and coverage, and the slab's size wasn't varied for this case."], "doubts": ["Semilocal DFT spreads an unpaired electron too widely, which usually lowers a radical's barriers, and can remove them."], "reacting_bonds": {"mechanism_searched": "The reacting Si atom takes Cl from the molecule, whose rest leaves as a radical.", "site_and_mechanism": "directly", "bonds_to_form": ["Si49–Cl85"], "bonds_to_break": ["Cl85–C84"]}, "outcome": "No barrier was found along this path. DFT followed it downhill to the reacted state. It starts 0.28 eV below the reactants apart, with the gas's nearest atom 3.2 Å from one of the surface's. The gas can also stay whole, as the adsorbed complex, and the barrier from that is unknown. The step's largest rise is from the path's end to the products apart.", "values": [{"quantity": "barrier from the path's start to its end", "definition": "No saddle was found, in r²SCAN+rVV10. The other methods didn't test that.", "eV": {"r²SCAN+rVV10": 0.0}}, {"quantity": "largest rise", "definition": "Each method's own largest rise from one state to a later one, between the reactants and the products, among the states that it calculated. In r²SCAN+rVV10 it's from the path's end to the products apart.", "eV": {"r²SCAN+rVV10": 0.29, "HSE06-D3(BJ)": 0.34, "rev-vdW-DF2": 0.3, "RPBE": 0.0, "ωB97M-V on a cluster": 0.33}, "agreement": "The slab's 3 methods with dispersion span 0.05 eV, or 17% of r²SCAN+rVV10's value.", "zero_point_term_to_add_eV": {"r²SCAN+rVV10": -0.01}}, {"quantity": "adsorption energy", "definition": "The energy of the adsorbed complex less that of the reactants apart. It's negative where the gas binds, before it reacts. Only places near the reacting sites were searched.", "eV": {"r²SCAN+rVV10": -0.35, "HSE06-D3(BJ)": -0.42, "rev-vdW-DF2": -0.36, "RPBE": 0.2, "ωB97M-V on a cluster": -0.4}, "agreement": "The slab's 3 methods with dispersion agree on the sign, and span 0.07 eV, or 20% of r²SCAN+rVV10's value. RPBE, without dispersion, has the opposite sign to r²SCAN+rVV10.", "zero_point_term_to_add_eV": {"r²SCAN+rVV10": 0.02}}, {"quantity": "reaction energy", "definition": "The energy of the products apart less that of the reactants apart. It's negative where the step releases energy. The surface after was relaxed from this path's end, and may not be in its lowest form.", "eV": {"r²SCAN+rVV10": -1.42, "HSE06-D3(BJ)": -1.39, "rev-vdW-DF2": -1.24, "RPBE": -1.16, "ωB97M-V on a cluster": -1.37}, "agreement": "The slab's 3 methods with dispersion agree on the sign, and span 0.18 eV, or 13% of r²SCAN+rVV10's value. RPBE, without dispersion, has the same sign as r²SCAN+rVV10.", "zero_point_term_to_add_eV": {"r²SCAN+rVV10": -0.01}}, {"quantity": "reaction energy before anything leaves", "definition": "The energy of the path's end less that of the reactants apart.", "eV": {"r²SCAN+rVV10": -1.71, "HSE06-D3(BJ)": -1.74, "rev-vdW-DF2": -1.54, "RPBE": -1.0, "ωB97M-V on a cluster": -1.7}, "agreement": "The slab's 3 methods with dispersion agree on the sign, and span 0.20 eV, or 12% of r²SCAN+rVV10's value. RPBE, without dispersion, has the same sign as r²SCAN+rVV10.", "zero_point_term_to_add_eV": {"r²SCAN+rVV10": 0.0}}, {"quantity": "desorption energy of what leaves", "definition": "The energy of the products apart less that of the path's end. It includes the surface's relaxation afterwards, and no barrier to it was searched for.", "eV": {"r²SCAN+rVV10": 0.29, "HSE06-D3(BJ)": 0.34, "rev-vdW-DF2": 0.3, "RPBE": -0.16, "ωB97M-V on a cluster": 0.33}, "agreement": "The slab's 3 methods with dispersion agree on the sign, and span 0.05 eV, or 17% of r²SCAN+rVV10's value. RPBE, without dispersion, has the opposite sign to r²SCAN+rVV10.", "zero_point_term_to_add_eV": {"r²SCAN+rVV10": -0.01}}], "notes": ["A separate search over sites and conformers found no product of this equation alone that lies more than 0.05 eV below this path's."], "states": {"about": "All of these are r²SCAN+rVV10's, unless a key names another method. An atom's number is its place in the cell, and a bonded neighbour is any atom within about 1.3 times the sum of the covalent radii, which at a saddle can be a mere contact. Energies count from the surface before the step, with any arriving gas far away. Stiff vibrations are the harmonic ones above 1300 cm⁻¹, of the atoms around the reacting bonds alone. An atom's moment is that within its Voronoi cell. A slab's gap and edges are those of the whole thin slab at its k-points, surface states and underside included, so they aren't the material's own. Those points omit Γ, so they can overstate even the slab's gap, and serve only to compare states. Where a molecule has no bound empty level, its LUMO is a state of its box. The dipole is the whole cell's, and is positive where its positive end is on top. Bader's charges are left out where their basins were doubtful, and on a slab with covalent bonds between like atoms, where their signs can mislead. Hirshfeld's are on another scale, and are usually several times smaller. ", "in_order": [{"state": "the surface before the step", "is": "a minimum", "stiff_vibrations_per_cm": [2150, 2152], "bonded_neighbours_Å": {"Si49": "Si58 2.33, Si56 2.33, Si46 2.33"}, "hirshfeld_charges_e": {"Si49": 0.02}, "moments_muB": {"cell": 1.0, "Si49": 0.66}, "gap_eV": {"r²SCAN+rVV10": 1.21, "HSE06-D3(BJ)": 1.57}, "band_edges_from_the_vacuum_eV": {"r²SCAN+rVV10": {"highest_filled": -5.07, "lowest_empty": -3.87}, "HSE06-D3(BJ)": {"highest_filled": -5.28, "lowest_empty": -3.71}}, "dipole_e_Å": -0.01}, {"state": "the arriving gas", "is": "a molecule of CCl₄", "lengths_Å": {"Cl85–C84": 1.77}, "bonded_neighbours_Å": {"C84": "Cl88 1.77, Cl87 1.77, Cl85 1.77, Cl86 1.77", "Cl85": "C84 1.77"}, "hirshfeld_charges_e": {"C84": 0.11, "Cl85": -0.03}, "homo_lumo_gap_eV": {"r²SCAN+rVV10": 5.34, "HSE06-D3(BJ)": 6.58}}, {"state": "the adsorbed complex", "is": "a minimum off the path, the lowest that was found with the gas whole, which may lie at another site", "energy_eV": -0.35, "lengths_Å": {"Cl85–C84": 1.77, "Cl86–H80": 2.83, "Cl87–H76": 2.87}, "stiff_vibrations_per_cm": [2152, 2155], "bonded_neighbours_Å": {"H76": "Si53 1.50", "H80": "Si57 1.50", "C84": "Cl88 1.77, Cl85 1.77, Cl87 1.77, Cl86 1.77", "Cl85": "C84 1.77", "Cl86": "C84 1.77", "Cl87": "C84 1.77"}, "hirshfeld_charges_e": {"H76": -0.08, "H80": -0.08, "C84": 0.11, "Cl85": 0.01, "Cl86": 0.0, "Cl87": 0.01}, "moments_muB": {"cell": 1.0, "Si49": 0.63}, "gap_eV": {"r²SCAN+rVV10": 1.19, "HSE06-D3(BJ)": 1.56}, "dipole_e_Å": 0.02}, {"state": "the path's start", "is": "no minimum, but the point from which DFT's free relaxation began, as the potential's search placed it", "energy_eV": -0.28, "lengths_Å": {"Si49–Cl85": 3.9, "Cl85–C84": 1.78}}, {"state": "the path's end", "is": "a minimum", "energy_eV": -1.71, "lengths_Å": {"Si49–Cl85": 2.09, "Cl85–C84": 3.9}, "stiff_vibrations_per_cm": [2147, 2151], "bonded_neighbours_Å": {"Si49": "Cl85 2.09, Si58 2.34, Si56 2.34, Si46 2.35", "C84": "Cl88 1.70, Cl86 1.71, Cl87 1.71", "Cl85": "Si49 2.09"}, "hirshfeld_charges_e": {"Si49": 0.1, "C84": 0.04, "Cl85": -0.09}, "moments_muB": {"cell": 1.0, "C84": 0.66, "Cl88": 0.11}, "gap_eV": {"r²SCAN+rVV10": 2.08, "HSE06-D3(BJ)": 2.51}, "dipole_e_Å": -0.07}, {"state": "the surface after the step", "is": "a minimum", "lengths_Å": {"Si49–Cl85": 2.09}, "stiff_vibrations_per_cm": [2151, 2153], "bonded_neighbours_Å": {"Si49": "Cl85 2.09, Si56 2.34, Si58 2.34, Si46 2.35", "Cl85": "Si49 2.09"}, "hirshfeld_charges_e": {"Si49": 0.1, "Cl85": -0.09}, "gap_eV": {"r²SCAN+rVV10": 2.08, "HSE06-D3(BJ)": 2.52}, "band_edges_from_the_vacuum_eV": {"r²SCAN+rVV10": {"highest_filled": -5.47, "lowest_empty": -3.39}, "HSE06-D3(BJ)": {"highest_filled": -5.72, "lowest_empty": -3.2}}, "dipole_e_Å": -0.11}, {"state": "the leaving gas", "is": "a molecule of CCl₃", "bonded_neighbours_Å": {"C84": "Cl88 1.71, Cl87 1.71, Cl86 1.71"}, "hirshfeld_charges_e": {"C84": 0.02}, "moments_muB": {"molecule": 1.0, "C84": 0.68, "Cl86": 0.11, "Cl87": 0.11, "Cl88": 0.11}, "homo_lumo_gap_eV": {"r²SCAN+rVV10": 2.53, "HSE06-D3(BJ)": 3.22}}]}, "structures": {"about": "Positions in Å of the reacting groups and the atoms that hold them, with the vacuum along +z. The minima and saddles are r²SCAN+rVV10's. The slab is periodic in its plane, so two bonded atoms may be printed a cell apart.", "the path's start": "Si46 5.77 2.71 12.97; Si49 5.77 4.12 14.82; Si56 3.84 5.42 14.88; Si58 7.69 5.42 14.89; C84 6.88 1.29 19.45; Cl85 6.22 2.51 18.34; Cl86 8.65 1.30 19.35; Cl87 6.27 -0.31 19.00; Cl88 6.38 1.67 21.11", "the path's end": "Si46 5.77 2.71 12.97; Si49 5.77 4.13 14.84; Si56 3.83 5.45 14.86; Si58 7.70 5.45 14.86; C84 7.98 0.55 18.67; Cl85 5.77 3.02 16.61; Cl86 9.68 0.60 18.48; Cl87 7.23 -0.98 18.56; Cl88 7.28 1.69 19.72"}, "run_times": ["search for the step's paths with the learned potential PET-MAD and D3(BJ) (88 atoms): 1,265 s on 16 vCPUs (AMD EPYC).", "starts for a second search with the learned potential PET-MAD and D3(BJ) (88 atoms): 307 s on 8 vCPUs (AMD EPYC).", "searches for saddles and their ends with a learned potential, and not DFT (88 atoms): 31 s on one shared H100.", "single points on a second search's paths with the learned potential PET-MAD and D3(BJ) (88 atoms): 69 s on 4 vCPUs (AMD EPYC).", "search for the lowest product with the learned potential PET-MAD and D3(BJ) (88 atoms): 103 s on 16 vCPUs (AMD EPYC).", "first guesses at the step's saddles with the learned potential PET-MAD and D3(BJ) (88 atoms): 177 s on 16 vCPUs (Intel Xeon).", "relaxations with a learned potential, and not DFT (84 atoms): 10 s on one shared H100.", "checks of the proposed structures with the learned potential PET-MAD and D3(BJ) (88 atoms): 34 s on 8 vCPUs (AMD EPYC).", "single points of a molecule or a capped cluster in HSE06-D3(BJ), ωB97M-V, r²SCAN+rVV10, in a triple-zeta basis, in PySCF, 6 runs (4 to 18 atoms): 44 to 474 s each on 8 vCPUs (Intel Xeon)."]}